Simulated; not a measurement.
{"subject": "Diffusion of one Ti adatom on bare GaAs(110)", "series": ["Adatoms on bare GaAs(110), in which the adatom changes", "Ti adatoms on bare faces of compounds and semiconductors, in which the substrate changes"], "substrate": "The cell has Ga₃₀As₃₀ and one adatom, in 11.98 × 11.30 Å at 90°, and is 24.0 Å high. The slab was cut from the bulk crystal, with 5 atomic layers and a bare, relaxed back. The lowest 2 are held. Its lattice constants are r²SCAN+rVV10's. The clean slab was relaxed in each semilocal method, also from one random shake, which found nothing lower by over 0.02 eV.", "method": {"r²SCAN+rVV10": "Plane-wave PAW in the DFT code, with a cutoff of 450 eV (the middle of a smooth one), 2 × 2 k-points shifted off Γ, Gaussian smearing of 0.01 eV extrapolated to zero, and a dipole correction. Spin is collinear, with a free moment. Each site and saddle is converged to 0.03 eV/Å on DFT's own forces, and each saddle's DFT curvature along its path is negative or nearly zero, unless a doubt says otherwise. Forces had an SCF tolerance of 1e-6 eV an atom, which is looser than the default. Each energy had the default, and the program's search for lower electronic states.", "rev-vdW-DF2": "Converged in the same way in the same cell, with a cutoff of 420 eV. r²SCAN+rVV10's points didn't give its barriers, so it had a search of its own, from those paths.", "PBEsol": "Converged in the same way in the same cell, with a cutoff of 420 eV. r²SCAN+rVV10's points didn't give its barriers, so it had a search of its own, from those paths.", "HSE06+D3(BJ)": "Single points on r²SCAN+rVV10's structures, at 420 eV, with the search for lower electronic states. D3 has its published weights, under which its coefficients can jump along a path, so the barriers are HSE06's without it. Only each route's highest saddle was repeated.", "search": "The learned potential PET-MAD-S v1.6.0 and then PET-OMat-S v1.0.0, corrected to this case's 139 r²SCAN+rVV10 points, proposed the structures. From 16 unlike places it found 7 sites and traced 23 paths between sites. Exchange with the surface's atoms isn't covered. Every energy here is DFT's, but which sites a saddle joins, and the stability of each point in other directions, rest on that corrected potential. Its last rounds also let routes stop at minima beneath the surface that lie above the lowest site, and those then count among its sites.", "left_out": "The energies have no zero-point or thermal part, and no spin–orbit coupling. The cell is neutral, and the surface has no defects but those named."}, "known_errors": ["Against 87 measured barriers on flat faces, mostly of metals, r²SCAN+rVV10's median error is 26% (0.08 eV), more often too high than too low, which misses our mark of 20%. Between cases that share an adatom or a substrate and differ by over 0.1 eV, it has the right order in 169 of 186 pairs, with a mean error of 47% of the mean difference. The measurements have errors too, and those of different laboratories sometimes differ severalfold. Only 9 of them aren't on metals (Ge(001), Si(001), TiO2(110), graphene), and there the median error is 31% (0.09 eV), or 26% in PBEsol.", "Against 26 measured adsorption energies of metal atoms, nearly all on metals, r²SCAN+rVV10's median error is 26% (0.53 eV; always guessing the measured median gives 15%), and it binds too strongly in 21. That misses our mark of 10%.", "A harder search from other starts, begun on another potential, was made for 19 random cases of this sort (4 slower ones, on the less symmetric faces above all, had not ended, and may do worse). It changed 1 of 18 barriers by over 0.03 eV (+0.12 eV), and 3 more had a value in only one of the searches. Rearranged structures are only met by chance, and it met one over 0.1 eV below the usual search's lowest in 4 of those cases. In one its lowest site was 0.1 eV (3%) lower.", "Thicker or wider slabs of this sort weren't tried with an adatom."], "meanings": "An adsorption energy is from the clean slab and the free atom, and is negative where the atom binds. A barrier for hopping is the highest saddle on the lowest route that was found from the adatom's lowest site to a copy of it, less that site's energy. A structure counts as rearranged, and not as a site, if an atom of the slab has left its place, or if the adatom lies over 2 Å below where it would touch the slab from above (by covalent radii).", "doubts": ["Some of these results are doubtful; see the notes after them."], "energies_eV": {"barrier for hopping, in the easiest direction": {"r²SCAN+rVV10": 0.751, "rev-vdW-DF2": 0.833, "PBEsol": 0.889, "HSE06": 0.617}, "barrier for hopping, in any other direction": {"r²SCAN+rVV10": 1.172, "rev-vdW-DF2": 1.187, "PBEsol": 1.263, "HSE06": 1.189}, "adsorption energy": {"r²SCAN+rVV10": -3.694, "rev-vdW-DF2": -4.335, "PBEsol": -4.666, "HSE06+D3(BJ)": -3.627}}, "agreement_between_methods": ["The barrier for hopping spans 0.272 eV among these 4 methods, or 35% of their mean size.", "The adsorption energy spans 1.039 eV among these 4 methods, or 25% of their mean size.", "They agree on the sign of each energy that more than one of them gives."], "routes_in_r²SCAN+rVV10": {"barrier for hopping, in the easiest direction": "The route runs along the [1-10] chains. On the corrected potential the route has 3 moves, of 0.3, 2.3 and 2.3 Å, and advances by (4.0, 0.0) Å.", "barrier for hopping, in any other direction": "The route runs across the [1-10] chains. On the corrected potential the route has 4 moves, of 0.6, 4.0, 2.2 and 0.2 Å, and advances by (0.0, -5.7) Å. It stops at a minimum beneath the surface. A move of under 0.3 Å is the surface's own rearrangement, such as a dimer's flip."}, "sites_and_saddles_in_r²SCAN+rVV10": {"lowest site": {"nearest_neighbours_A": "1 Ga at 2.56, 1 As at 2.70, 1 As at 2.71, 1 Ga at 2.71, 1 Ga at 2.73, 1 As at 2.80, 1 As at 2.90", "height_over_the_clean_slab's_outermost_atom_A": -0.25, "most_displaced_atom_of_the_slab": "Ga, by 1.00 Å, with its neighbours 1 As at 2.44, 1 Ti at 2.56 Å", "adatom's_Bader_charge_e": 1.25, "adatom's_Hirshfeld_moment_muB": 1.42, "cell's_moment_muB": 2.0, "highest_filled_and_lowest_empty_level_at_the_sampled_k_points_from_the_vacuum_eV": {"r²SCAN+rVV10": [-4.61, -3.88], "HSE06+D3(BJ)": [-4.94, -3.62]}, "atoms_around_the_adatom_A": "Ti 0.00 0.00 0.00; Ga -2.21 1.21 0.41; As -1.86 -0.09 -1.96; As 0.05 2.69 0.25; Ga 0.06 -1.68 -2.13; Ga 2.17 1.63 -0.29; As 0.12 -2.79 0.15; As 2.09 -0.17 -2.00"}, "saddle of the hop in the easiest direction": {"energy_over_the_lowest_site_eV": 0.751, "nearest_neighbours_A": "1 Ga at 2.51, 1 As at 2.54, 1 As at 2.61, 1 Ga at 2.85", "height_over_the_clean_slab's_outermost_atom_A": 0.13, "most_displaced_atom_of_the_slab": "Ga, by 0.97 Å, with its neighbours 1 As at 2.41, 1 Ti at 2.51 Å", "adatom's_Bader_charge_e": 1.15, "adatom's_Hirshfeld_moment_muB": 1.71, "cell's_moment_muB": 2.0, "highest_filled_and_lowest_empty_level_at_the_sampled_k_points_from_the_vacuum_eV": {"r²SCAN+rVV10": [-4.51, -3.69], "HSE06+D3(BJ)": [-4.8, -3.5]}, "adatom's_rough_share_of_the_motion_along_the_path": 0.9, "atoms_around_the_adatom_A": "Ti 0.00 0.00 0.00; Ga 1.27 2.17 0.05; As 0.85 0.54 -2.33; As -1.23 -2.29 -0.22; Ga -1.19 -0.93 -2.42; As 2.72 -2.12 -0.14; As -1.03 3.40 -0.07; Ga 0.83 -3.44 -0.82; Ga 2.78 -0.94 -2.35; Ga -3.03 2.29 -0.74; As -3.18 0.48 -2.37"}, "saddle of the hop in another direction": {"energy_over_the_lowest_site_eV": 1.172, "nearest_neighbours_A": "1 As at 2.45, 1 As at 2.63, 1 Ga at 2.64, 1 Ga at 2.68, 1 As at 2.80", "height_over_the_clean_slab's_outermost_atom_A": -0.66, "most_displaced_atom_of_the_slab": "As, by 1.60 Å, with its neighbours 1 Ti at 2.45, 1 Ga at 2.49, 1 Ga at 2.54 Å", "adatom's_Bader_charge_e": 1.29, "adatom's_Hirshfeld_moment_muB": 1.13, "cell's_moment_muB": 2.0, "highest_filled_and_lowest_empty_level_at_the_sampled_k_points_from_the_vacuum_eV": {"r²SCAN+rVV10": [-5.0, -4.35], "HSE06+D3(BJ)": [-5.25, -4.15]}, "adatom's_rough_share_of_the_motion_along_the_path": 0.69, "atoms_around_the_adatom_A": "Ti 0.00 0.00 0.00; As -1.18 -1.20 1.78; As 2.52 -0.26 0.72; Ga -1.92 0.92 -1.55; Ga 0.87 -2.38 0.87; As 0.29 2.36 -1.48; Ga 2.41 1.01 -1.49; Ga -2.97 -1.05 0.06; As 0.44 -3.07 -1.52; Ga 0.42 -1.70 -3.56; As -1.60 -0.30 -3.65"}, "other site 1": {"energy_over_the_lowest_site_eV": 0.008, "nearest_neighbours_A": "1 As at 2.43, 2 Ga at 2.52, 2 As at 2.81, 1 Ga at 2.84, 1 As at 2.85", "height_over_the_clean_slab's_outermost_atom_A": -0.25, "most_displaced_atom_of_the_slab": "Ga, by 0.91 Å, with its neighbours 1 As at 2.42, 1 Ti at 2.52 Å", "adatom's_Bader_charge_e": 1.38, "adatom's_Hirshfeld_moment_muB": 0.0, "highest_filled_and_lowest_empty_level_at_the_sampled_k_points_from_the_vacuum_eV": {"r²SCAN+rVV10": [-4.98, -4.04]}, "atoms_around_the_adatom_A": "Ti 0.00 0.00 0.00; As 0.00 2.43 0.10; Ga 2.29 1.00 0.29; Ga -2.29 1.00 0.29; As 1.95 -0.29 -2.00; As -1.95 -0.29 -2.00; Ga 0.00 -1.81 -2.18; As 0.00 -2.85 0.12"}, "other site 2": {"energy_over_the_lowest_site_eV": 0.41, "nearest_neighbours_A": "1 Ga at 2.58, 2 As at 2.59, 1 As at 2.62, 1 Ga at 2.95, 2 Ga at 3.09", "height_over_the_clean_slab's_outermost_atom_A": 0.09, "most_displaced_atom_of_the_slab": "Ga, by 0.83 Å", "adatom's_Bader_charge_e": 1.16, "adatom's_Hirshfeld_moment_muB": 1.56, "cell's_moment_muB": 2.0, "highest_filled_and_lowest_empty_level_at_the_sampled_k_points_from_the_vacuum_eV": {"r²SCAN+rVV10": [-4.33, -3.84]}, "atoms_around_the_adatom_A": "Ti 0.00 0.00 0.00; Ga 0.00 2.58 0.00; As -2.02 -1.62 -0.15; As 2.02 -1.62 -0.15; As 0.00 1.16 -2.36; Ga 0.00 -2.83 -0.82; Ga -1.97 -0.29 -2.36; Ga 1.97 -0.29 -2.36"}, "other site 3, beneath the surface": {"energy_over_the_lowest_site_eV": 0.466, "place": "beneath the surface", "nearest_neighbours_A": "1 As at 2.49, 1 As at 2.50, 2 Ga at 2.52, 2 As at 2.62, 1 Ga at 2.77, 2 Ga at 2.95", "height_over_the_clean_slab's_outermost_atom_A": -2.08, "most_displaced_atom_of_the_slab": "Ga, by 0.56 Å", "adatom's_Bader_charge_e": 1.26, "adatom's_Hirshfeld_moment_muB": 0.0, "highest_filled_and_lowest_empty_level_at_the_sampled_k_points_from_the_vacuum_eV": {"r²SCAN+rVV10": [-4.67, -3.91]}, "atoms_around_the_adatom_A": "Ti 0.00 0.00 0.00; As 0.00 1.27 -2.14; As 0.00 1.38 2.09; Ga -2.22 0.60 1.03; Ga 2.22 0.60 1.03; As -1.97 -1.73 -0.09; As 1.97 -1.73 -0.09; Ga 0.00 2.77 0.01; Ga -2.07 -0.19 -2.09; Ga 2.07 -0.19 -2.09; Ga 0.00 -3.26 -0.03"}}, "in_the_other_searches": {"rev-vdW-DF2": {"lowest site": {"nearest_neighbours_A": "1 As at 2.46, 2 Ga at 2.54, 2 As at 2.75, 1 Ga at 2.81, 1 As at 2.81", "size_of_the_adatom's_moment_muB": 0.0}, "saddle of the easiest hop": {"nearest_neighbours_A": "1 As at 2.48, 1 As at 2.51, 1 Ga at 2.73, 1 Ga at 2.83", "size_of_the_adatom's_moment_muB": 1.29}}, "PBEsol": {"lowest site": {"nearest_neighbours_A": "1 As at 2.43, 2 Ga at 2.52, 1 As at 2.77, 1 As at 2.78, 1 As at 2.80, 1 Ga at 2.80", "size_of_the_adatom's_moment_muB": 0.0}, "saddle of the easiest hop": {"nearest_neighbours_A": "1 As at 2.47, 1 As at 2.50, 1 Ga at 2.71, 1 Ga at 2.82", "size_of_the_adatom's_moment_muB": 1.23}}}, "clean_surface": {"band_edges_on_a_Γ_centred_2x2_mesh_from_the_vacuum_eV": {"r²SCAN+rVV10": [-5.17, -4.16], "HSE06+D3(BJ)": [-5.33, -4.0]}, "the_same_at_the_k_points_of_the_adatom's_runs,_which_can_miss_the_edges": {"r²SCAN+rVV10": [-5.54, -3.85], "HSE06+D3(BJ)": [-5.7, -3.67]}}, "free_atom": {"moment_muB": {"r²SCAN+rVV10": 4.0, "rev-vdW-DF2": 3.5, "PBEsol": 4.0, "HSE06+D3(BJ)": 2.0}, "note": "Each is that method's lowest state, while the real atom has 2 unpaired electrons (by ASE's table)."}, "notes_on_the_results": {"doubts": ["The search in rev-vdW-DF2 ended with a site or path that DFT hadn't converged and that might change a barrier.", "The search met a structure in which the atom has gone beneath the surface, or displaced or reacted with its atoms, and which is 0.07 eV lower in rev-vdW-DF2 and 0.03 eV lower in PBEsol. So any barriers are those of a metastable adatom, and the barrier to that structure, which wasn't calculated, may be lower.", "In rev-vdW-DF2 a path between sites that is lower than the hop leads down into a rearranged structure, on the corrected potential. It wasn't counted as a hop, so the atom may well sink or react before it hops, and no rates are given.", "At the lowest site the atom lies within the top layers, with six or more of their atoms around it, so it is no ordinary adatom.", "In rev-vdW-DF2 and PBEsol the spin differs between a site and its saddle. The barrier assumes that it changes freely, and a crossing of the two states elsewhere on the path could lie higher.", "In rev-vdW-DF2 the spin differs between a site and its saddle. The barrier assumes that it changes freely, and a crossing of the two states elsewhere on the path could lie higher.", "The methods give the adatom unlike spins at its lowest site, with 1.4 μB in r²SCAN+rVV10, 0.0 μB in rev-vdW-DF2, 0.0 μB in PBEsol and 1.5 μB in HSE06+D3(BJ)."]}, "run_times": ["r²SCAN+rVV10 relaxation of a clean slab (60 atoms): 88 s on 16 vCPUs (AMD EPYC).", "search for sites and paths on the learned potential PET-MAD-S v1.6.0 (61 atoms): 199 s on 8 vCPUs (AMD EPYC).", "r²SCAN+rVV10 single points that steer the search in the DFT code, 24 runs (61 atoms): 14 to 35 s each on one H100.", "search for sites and paths on the learned potential PET-OMat-S v1.0.0, corrected to the DFT points so far, 9 runs (61 atoms): 188 to 946 s each on 8 vCPUs (AMD EPYC, Intel Xeon).", "r²SCAN+rVV10 points that settle a minimum, and its search for lower states, in the DFT code, 7 runs (61 atoms): 42 to 86 s each on one H100.", "r²SCAN+rVV10 points that settle a saddle, and its search for lower states, in the DFT code, 9 runs (61 atoms): 53 to 122 s each on one H100.", "search for sites and paths on the learned potential PET-OMat-S v1.0.0, corrected to the DFT points so far, 22 runs (61 atoms): 253 to 3,896 s each on 16 vCPUs (AMD EPYC, Intel Xeon).", "r²SCAN+rVV10 single point of a clean slab, with the search for lower states, in the DFT code (60 atoms): 107 s on 16 vCPUs (AMD EPYC).", "r²SCAN+rVV10 states of a free atom in the DFT code (1 atoms): 146 s on 8 vCPUs (AMD EPYC).", "r²SCAN+rVV10 single point of a clean slab, for its band edges, in the DFT code (60 atoms): 7 s on one H200.", "r²SCAN+rVV10 single points for the adatom's vibrations in the DFT code, 3 runs (61 atoms): 28 to 30 s each on one H100.", "rev-vdW-DF2 relaxation of a clean slab, 2 runs (60 atoms): 38 to 86 s each on 16 vCPUs (AMD EPYC, Intel Xeon).", "rev-vdW-DF2 single point of a clean slab, with the search for lower states, in the DFT code (60 atoms): 60 s on 16 vCPUs (AMD EPYC).", "rev-vdW-DF2 states of a free atom in the DFT code (1 atoms): 72 s on 8 vCPUs (AMD EPYC).", "rev-vdW-DF2 points that settle a minimum, and its search for lower states, in the DFT code, 3 runs (61 atoms): 30 to 35 s each on one H100.", "rev-vdW-DF2 points that settle a saddle, and its search for lower states, in the DFT code, 15 runs (61 atoms): 35 to 218 s each on one H100.", "rev-vdW-DF2 single points that steer the search in the DFT code, 34 runs (61 atoms): 13 to 31 s each on one H100.", "PBEsol relaxation of a clean slab, 2 runs (60 atoms): 19 to 67 s each on 16 vCPUs (AMD EPYC, Intel Xeon).", "PBEsol single point of a clean slab, with the search for lower states, in the DFT code (60 atoms): 86 s on 16 vCPUs (Intel Xeon).", "PBEsol states of a free atom in the DFT code (1 atoms): 24 s on 8 vCPUs (AMD EPYC).", "PBEsol points that settle a minimum, and its search for lower states, in the DFT code, 7 runs (61 atoms): 33 to 55 s each on one H100.", "PBEsol points that settle a saddle, and its search for lower states, in the DFT code, 14 runs (61 atoms): 29 to 184 s each on one H100.", "PBEsol single points that steer the search in the DFT code, 25 runs (61 atoms): 12 to 30 s each on one H100.", "HSE06+D3(BJ) single point of a clean slab, with the search for lower states, in the DFT code (60 atoms): 33 s on one H200.", "HSE06+D3(BJ) states of a free atom in the DFT code (1 atoms): 34 s on 8 vCPUs (AMD EPYC).", "HSE06+D3(BJ) single point of a clean slab, for its band edges, in the DFT code (60 atoms): 12 s on one H200.", "HSE06+D3(BJ) single points, with the search for lower states, in the DFT code (61 atoms): 149 s on one H100."]}